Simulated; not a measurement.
{"formula": "SrMgNiF6", "space_group": "P-31c", "property": "magnetic ground state among collinear orders", "method": {"name": "r²SCAN+U (U = 2.4 eV on Ni)", "program": "dft", "known_error": "On oxides and halides with a U in our tests, it told rightly whether a magnet has a net moment or is an antiferromagnet in 158 of 184, missed measured ordered moments by 0.3 μB on average, and gave an order to 10 of 11 that really have none. Its competing phases and elements may have used one too. Put on one zero, their energies agreed within 0.13 meV per atom in nine of ten, but about one magnetic run in fifty ended in another state."}, "notes": ["The moments are spins alone, and a site's is that within a sphere whose radius is about 0.4 of its atom's shortest bond.", "This is the lowest state found from seven collinear starts.", "In our tests on five chlorides and bromides, the gap in r²SCAN with a U was up to 1.5 eV too narrow. We have tested no fluoride, whose gap may be several eV too narrow."], "caution": "Some of these results are doubtful; see the notes after them.", "structure": {"cell": {"a": 5.235, "c": 10.438}, "sites": [["Sr", "2b", 0, 0, 0], ["Mg", "2c", "1/3", "2/3", 0.25], ["Ni", "2d", "2/3", "1/3", 0.25], ["F", "12i", 0.0034, 0.3673, 0.1447]], "relaxed_in": "r²SCAN+U (U = 2.4 eV on Ni)", "starting_structure": "a calculated one from the Alexandria database"}, "values": {"magnetic_order": "ferromagnetic", "kind_of_order_is_decided_in_this_method": false, "net_moment_μB_per_formula_unit": 2.0, "magnetisation_T": 0.19, "site_moments_μB": {"Ni": 1.75, "F": 0.03}}, "ground_state": {"method": "r²SCAN+U", "program": "dft", "energy_above_hull_meV_per_atom": 18}, "notes_on_the_results": {"notes": ["The lowest orders that were compared lie within 1 meV per magnetic atom of each other, so in this method the crystal would order only below about 10 K, if at all, unless other pairs of spins couple more strongly.", "The magnetic order is undecided, since the lowest states are too close to rank with confidence. One of them has opposed spins and no net moment, and the values are for another."]}}